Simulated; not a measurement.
{"formula": "Ag2CuTe2S6", "space_group": "C2/m", "property": "electric field gradients and quadrupole couplings", "method": {"name": "r²SCAN", "program": "dft", "known_error": "In our tests on 74 crystals, none a known magnet or with a U, 83 quadrupole couplings lay typically 10% from the measured ones, but small ones can be far off, and in four salts with nearly degenerate d orbitals Fe's Mössbauer splittings were mostly 1.6 to 3 times too large."}, "notes": ["The gradients are for atoms at rest. Vzz is the tensor's principal value of largest size. A coupling is the size of eQVzz/h, for the isotope's tabulated quadrupole moment Q (Stone, IAEA, INDC(NDS)-0833, 2021). A site's number counts its element's sites in the structure's order.", "Spin–orbit coupling is left out, which can move the gradients at and beside Te. In our tests it moved some heavy elements' by next to nothing, and Bi's in Bi₂Se₃ by over half.", "The gradients are those of the magnetic state, whose order, uneven filling of the orbitals or slight distortion can give a site a gradient or an asymmetry that the structure's symmetry forbids. Where it makes a site's atoms differ, the largest is given. An NQR line leaves out the hyperfine field of that order, which would split it."], "caution": "Some of these results are doubtful; see the notes after them.", "values": {"sites": {"Ag": {"Vzz_1e21_V_per_m2": 5.55, "asymmetry": 0.0}, "Cu": {"Vzz_1e21_V_per_m2": 2.21, "asymmetry": 0.76, "Vzz_axis": "towards a neighbouring S", "isotope": "63Cu", "quadrupole_coupling_size_MHz": 11.8, "highest_NQR_line_MHz": 6.43}, "Te": {"Vzz_1e21_V_per_m2": 2.14, "asymmetry": 0.12}, "S1": {"Vzz_1e21_V_per_m2": -4.71, "asymmetry": 0.07, "isotope": "33S", "quadrupole_coupling_size_MHz": 7.9, "highest_NQR_line_MHz": 3.96}, "S2": {"Vzz_1e21_V_per_m2": -7.52, "asymmetry": 0.21, "isotope": "33S", "quadrupole_coupling_size_MHz": 12.6, "highest_NQR_line_MHz": 6.36}}}, "structure": {"cell": {"a": 6.538, "b": 11.428, "c": 6.791, "beta": 111.29}, "sites": [["Ag", "4g", 0, 0.1672, 0], ["Cu", "2c", 0, 0, 0.5], ["Te", "4h", 0, 0.3308, 0.5], ["S", "4i", 0.1966, 0, 0.2786], ["S", "8j", 0.2475, 0.3281, 0.2605]], "relaxed_in": "r²SCAN", "starting_structure": "a calculated one from the Alexandria database"}, "ground_state": {"method": "r²SCAN", "program": "dft", "energy_above_hull_meV_per_atom": 104, "magnetic_order": "antiferromagnetic"}, "notes_on_the_results": {"notes": ["By Löwdin's projections, Cu's d orbitals hold 9.64 electrons, and dxy + dx²−y² − (dxz + dyz)/2 − dz² is +0.25, with z along the axis of Vzz. These counts move charge from anions to cations, so they compare only between sites with like neighbours, and to about 0.03 electron. A positive imbalance makes Vzz more positive, but uneven p orbitals, which aren't counted, often outweigh it.", "At Ag, Te, S1 and S2, a coarser mesh of k-points may change the gradient by up to a quarter, or by 0.04 × 10²¹ V/m² where it is small.", "The remaining notes are on the crystal's structure and ground state.", "Only some starts reach its moments, and DFT often gives such a metal moments that the real one lacks, so this one's may not be real.", "The ground state's Fermi level lies about 0.5 eV below a gap of about 0.3 eV, with 2 holes between them for every 22 atoms."]}, "run_times": {"this_property": ["r²SCAN single point with electric field gradients, 2 runs (22 atoms, spin-polarised): 2.4 min (245 k-points) and 3.0 min (432 k-points) on 16 vCPUs.", "r²SCAN single point (22 atoms, 256 k-points, spin-polarised): 2.7 min on 16 vCPUs (AMD EPYC).", "Together these used 2.2 vCPU-hours."]}}